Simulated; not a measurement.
{"formula": "RbAlSiO4", "space_group": "Pna2_1", "property": "band gap under pressure", "method": {"name": "r²SCAN, from cells of slightly less and more volume with the shape and atoms relaxed, at 0 K", "program": "dft", "known_error": "In our tests of r²SCAN on nine mostly stiff crystals without moments, the gap's dE/d ln V was on average 1.0 eV from the measured one and its dE/dP 7 meV per GPa, though a soft crystal's error per GPa can be many times that."}, "notes": ["The remaining notes are on the crystal's structure and ground state.", "The gap in r²SCAN is typically 20 to 30% too narrow, by our tests."], "structure": {"cell": {"a": 8.756, "b": 9.209, "c": 5.324}, "sites": [["Rb", "4a", 0.0011, 0.2065, 0], ["Al", "4a", 0.1875, 0.5832, 0.0196], ["Si", "4a", 0.1934, 0.416, 0.52], ["O", "4a", 0.0097, 0.415, 0.5184], ["O", "4a", 0.2423, 0.9595, 0.743], ["O", "4a", 0.2429, 0.0337, 0.2237], ["O", "4a", 0.2476, 0.7564, 0.1024]], "relaxed_in": "r²SCAN", "starting_structure": "a calculated one from the Materials Project"}, "values": {"gap_slope_with_pressure_meV_per_GPa": 111, "gap_slope_with_log_volume_eV": -5.21, "least_direct_gap_slope_with_log_volume_eV": -5.21, "hydrostatic_bulk_modulus_GPa": 46.8}, "ground_state": {"method": "r²SCAN", "program": "dft", "energy_above_hull_meV_per_atom": 0, "band_gap_eV": 5.19, "magnetic_order": "none"}, "notes_on_the_results": {"notes": ["With 2% less and more volume (steps of 0.02 in ln V), and the shape and atoms relaxed, the pressure changes by +0.98 and −0.89 GPa, which is a bulk modulus of 46.8 GPa. Each 1% of volume changes a by 0.56%, b by 0.28% and c by 0.16%.", "The r²SCAN gap changes by +104 meV when squeezed and by −104 meV when stretched, so dE/d ln V is −5.21 eV and dE/dP is 111.4 meV per GPa.", "The gap stays direct, so the least direct gap has nearly the same slope."]}, "run_times": {"this_property": ["r²SCAN relaxation in a fixed cell, 6 runs (28 atoms, 90 k-points): from 21 s (2 steps) to 38 s (5 steps) on 16 vCPUs (AMD EPYC), summing to 3.0 min.", "r²SCAN single point with band energies, 3 runs (28 atoms, 24 k-points, bands at 46 k-points): 15 to 18 s each on 16 vCPUs (AMD EPYC), summing to 48 s.", "Together these used 61 vCPU-minutes."]}}